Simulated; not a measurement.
{"material": "amorphous SiO₂/largely crystalline HfO₂ with an oxide layer of 75% Ce and 25% Ga", "family": "dipole layers between amorphous silica and largely crystalline hafnia", "design": {"dopant": "Ce", "codopant": "Ga", "share": 25}, "added_cations_1e14_per_cm2": {"Ce": 5.44, "Ga": 1.81}, "method": "Learned potentials made this structure. NEP89 quenched the two films, and PET-MAD relaxed them, and then, with every mass set to 25 u, melted the middle of the stack at 5000 K, held it at 3200 K for 4.5 ps, cooled it to 1400 K in 9 ps and then to 100 K, and relaxed it. r²SCAN at 500 eV (PAW, Γ point, dipole correction) then relaxed it for up to 12 steps, towards 0.12 eV/Å. Atoms tagged 0 stayed where the potentials put them, and those tagged 2 moved as one body. The undoped stacks' and crystalline oxides' values were calculated beforehand in the DFT code, with the same PAW files. A threshold shift is the vacuum step of a blank, which is the same stack with a layer of HfO₂, less this stack's.", "check_against_measurements": "This method missed its check: for six elements, differences between mean shifts were 0.32 V off, where 0.25 was allowed and predicting no change gives 0.44. That supports a large change's direction, and not its size. The other quantities are unchecked. No measured shift was compared for Ce. No measured shift was compared for Ga.", "limits": "There is no silicon channel, gate metal or fixed charge, and the layer was put at the interface by hand. The potentials have no explicit long-range electrostatics. PET-MAD's energies favour large dipoles more than r²SCAN's do, so it probably exaggerates differences between layers. The slab's free faces can set its gap. The melt's height is fixed by an assumed volume for each oxide, which the added thickness mostly repeats.", "note": "This is one small glass. Its step scatters from glass to glass by 0.6 to 1.2 V, depending on the layer, so only the mean of many is a prediction. A state's shares are as the DFT code divides it among the atoms, and another division would give other shares.", "zero_of_the_shifts": "The blank only adds HfO₂ to HfO₂, which should shift nothing, yet its vacuum step lies 0.26 ± 0.05 V from that of the stack with no layer, for an unknown cause. So the zero of these shifts is unsure by about that much, and those from the blank were mostly more negative than the measured ones.", "threshold_shift_of_all_cells_V": {"mean": -0.463, "standard_error": 0.065, "cells": 123, "mean_from_the_stack_with_no_layer": -0.201}, "r2SCAN": {"vacuum_step_hafnia_less_silica_eV": -0.361, "slab_gap_eV": 1.428, "highest_filled_state_shares": {"Si": 0.0, "O": 0.95, "Hf": 0.05, "Ce": 0.0, "Ga": 0.0}, "lowest_empty_state_shares": {"Si": 0.0, "O": 0.03, "Hf": 0.0, "Ce": 0.97, "Ga": 0.0}, "threshold_shift_V": -1.112, "largest_force_left_eV_per_angstrom": 0.076, "dopants": {"Ce": {"effective_coordination_number": 4.26, "oxygen_bond_angstrom": 2.184, "share_of_its_oxygens_on_Si": 0.5, "share_of_its_oxygens_on_Hf": 0.45}, "Ga": {"effective_coordination_number": 4.38, "oxygen_bond_angstrom": 1.901, "share_of_its_oxygens_on_Si": 0.22, "share_of_its_oxygens_on_Hf": 0.78}}, "Si_O_Si_bridges": 38, "oxygens_on_one_Si": 20, "O_O_bonds": 0}, "structure_from_the_learned_potentials": {"cell_angstrom": [10.5, 10.5, 29.0], "elements": "Si Si O O O O O Si O O Si O O O Si O O O Si O O Si Si O O O O Si O O O O Si O Si O Si O Si O O O O O Si O Si Si Si O O Si Si O O O O O O Si O O O O O Si O Si Si O Si O O O O Hf O Hf Hf Hf O O O O O O Hf Hf Hf O O O Hf Hf Hf O O O O O Hf O O O O Hf Hf O O Hf O Hf O O O Hf Hf O O O Hf Hf O O Hf O Hf Hf O Hf O Hf O O O O O O O O O O O O O O Ce O O Ce Ce O O Ga O O O O O O O Ce O Ce Ga Ce O", "tags": "00011101010000001100100100011011000111101101111110000000010110110001011022212212211211211212211211212222111122221212121212111122212211111111222211111111111111111111111", "positions_angstrom": [[7.484, 8.54, 6.029], [7.099, 0.85, 6.018], [1.597, 6.34, 5.687], [4.102, 1.326, 10.015], [5.392, 4.988, 11.94], [0.157, 9.274, 11.016], [4.735, 9.194, 8.696], [3.925, 8.881, 15.367], [6.748, 2.186, 5.151], [10.233, 1.612, 11.057], [2.865, 2.581, 6.154], [6.34, 3.605, 7.262], [8.898, 7.745, 6.076], [1.711, 3.65, 5.717], [1.023, 4.974, 6.328], [5.766, 0.5, 6.917], [5.6, 2.878, 14.944], [4.002, 5.238, 16.618], [5.43, 6.338, 5.792], [4.28, 2.982, 5.514], [8.35, 10.459, 11.665], [6.027, 9.98, 8.168], [9.657, 0.68, 7.848], [8.194, 2.731, 13.574], [5.428, 6.012, 7.408], [2.886, 7.628, 7.644], [1.308, 4.886, 7.93], [2.958, 4.584, 15.561], [0.982, 6.633, 10.251], [9.919, 5.189, 6.136], [6.496, 0.344, 9.459], [3.186, 5.08, 14.016], [6.574, 5.019, 8.044], [10.076, 2.051, 8.642], [5.82, 3.424, 5.721], [1.831, 2.681, 10.037], [5.676, 1.2, 10.575], [5.673, 0.601, 12.073], [1.269, 8.102, 10.888], [6.456, 7.503, 5.363], [6.282, 2.695, 10.726], [10.298, 4.361, 9.871], [7.07, 8.876, 7.577], [1.604, 5.429, 15.943], [5.561, 4.154, 10.612], [6.543, 4.976, 9.622], [9.099, 7.469, 16.42], [2.998, 2.491, 19.325], [9.626, 0.01, 10.731], [3.097, 2.569, 7.753], [2.08, 8.963, 5.557], [1.762, 10.338, 6.388], [2.645, 7.499, 6.039], [8.332, 1.097, 7.037], [2.472, 10.2, 7.832], [7.482, 9.965, 5.217], [10.321, 6.966, 8.087], [2.529, 8.786, 10.054], [4.007, 6.961, 5.35], [0.442, 5.694, 9.064], [2.908, 7.898, 14.6], [2.395, 1.121, 5.633], [9.377, 10.238, 9.125], [4.149, 3.911, 9.808], [0.201, 0.15, 6.717], [9.241, 6.435, 6.966], [7.943, 5.784, 7.657], [0.224, 2.752, 9.915], [3.154, 8.936, 8.565], [6.06, 5.566, 14.842], [3.291, 2.615, 9.36], [5.884, 4.93, 5.065], [5.616, 4.097, 21.919], [5.619, 7.598, 21.912], [8.144, 0.604, 22.113], [7.525, 0.896, 13.276], [8.141, 7.602, 22.11], [4.36, 0.597, 23.496], [10.185, 0.248, 19.765], [9.61, 4.1, 23.508], [2.89, 7.594, 22.103], [3.632, 3.904, 18.803], [9.518, 5.888, 20.136], [0.369, 0.61, 21.915], [2.738, 1.519, 18.035], [1.557, 5.754, 20.156], [4.361, 4.095, 23.502], [5.353, 7.764, 19.754], [8.777, 0.49, 16.24], [5.65, 2.349, 23.876], [3.436, 9.68, 16.673], [0.366, 4.098, 21.925], [9.61, 7.601, 23.497], [2.846, 5.859, 18.493], [8.072, 5.91, 18.683], [3.21, 2.343, 23.931], [4.185, 9.554, 19.554], [6.803, 2.45, 19.998], [0.402, 9.352, 23.859], [4.228, 7.33, 17.99], [1.778, 9.348, 22.392], [0.368, 7.596, 21.914], [2.894, 0.6, 22.106], [3.211, 9.345, 23.917], [9.633, 2.265, 19.994], [5.63, 0.518, 19.778], [5.434, 4.202, 19.798], [1.461, 9.376, 20.29], [8.46, 5.856, 23.93], [9.613, 0.601, 23.499], [5.621, 0.608, 21.917], [1.774, 2.348, 22.405], [8.629, 0.627, 18.31], [5.65, 9.348, 23.864], [6.307, 4.769, 18.0], [7.026, 5.85, 22.401], [0.064, 4.077, 19.791], [8.142, 4.101, 22.122], [5.287, 7.99, 15.446], [3.212, 5.85, 23.927], [0.182, 7.564, 19.777], [7.029, 9.352, 22.4], [1.693, 2.528, 20.274], [4.709, 8.281, 12.269], [2.424, 9.52, 18.414], [1.197, 3.962, 18.118], [4.359, 7.595, 23.491], [1.774, 5.845, 22.404], [8.463, 9.351, 23.928], [5.705, 6.503, 16.758], [0.4, 5.852, 23.876], [7.026, 2.351, 22.407], [0.041, 1.812, 16.018], [10.02, 7.114, 15.13], [6.634, 9.363, 20.315], [4.283, 10.207, 14.444], [6.793, 5.779, 20.314], [9.385, 0.477, 14.141], [7.788, 2.414, 16.705], [0.7, 10.448, 18.084], [8.462, 2.35, 23.935], [5.65, 5.849, 23.868], [0.402, 2.347, 23.878], [2.89, 4.096, 22.119], [4.297, 2.063, 20.175], [8.927, 4.112, 18.417], [4.894, 1.321, 16.024], [5.679, 0.887, 17.828], [0.417, 4.113, 13.573], [3.414, 9.912, 12.426], [1.125, 6.338, 14.083], [9.661, 7.118, 17.924], [9.366, 9.009, 20.015], [8.19, 2.408, 18.674], [1.793, 7.815, 12.36], [2.037, 0.759, 12.89], [7.903, 6.296, 16.44], [6.702, 7.479, 18.31], [6.993, 0.417, 15.13], [1.715, 7.637, 18.334], [4.267, 5.95, 20.003], [7.423, 3.92, 15.319], [2.723, 2.971, 15.711], [4.792, 6.51, 13.364], [1.406, 2.497, 17.006], [0.263, 2.123, 13.71], [8.732, 9.02, 16.333]]}, "structure_after_r2SCAN": {"cell_angstrom": [10.5, 10.5, 29.0], "elements": "Si Si O O O O O Si O O Si O O O Si O O O Si O O Si Si O O O O Si O O O O Si O Si O Si O Si O O O O O Si O Si Si Si O O Si Si O O O O O O Si O O O O O Si O Si Si O Si O O O O Hf O Hf Hf Hf O O O O O O Hf Hf Hf O O O Hf Hf Hf O O O O O Hf O O O O Hf Hf O O Hf O Hf O O O Hf Hf O O O Hf Hf O O Hf O Hf Hf O Hf O Hf O O O O O O O O O O O O O O Ce O O Ce Ce O O Ga O O O O O O O Ce O Ce Ga Ce O", "tags": "00011101010000001100100100011011000111101101111110000000010110110001011022212212211211211212211211212222111122221212121212111122212211111111222211111111111111111111111", "positions_angstrom": [[7.484, 8.54, 6.029], [7.099, 0.85, 6.018], [1.597, 6.34, 5.687], [4.135, 1.298, 9.992], [5.488, 4.841, 11.973], [0.197, 9.236, 11.011], [4.735, 9.194, 8.696], [4.211, 8.608, 15.38], [6.748, 2.186, 5.151], [10.299, 1.547, 11.046], [2.865, 2.581, 6.154], [6.34, 3.605, 7.262], [8.898, 7.745, 6.076], [1.711, 3.65, 5.717], [1.023, 4.974, 6.328], [5.766, 0.5, 6.917], [5.833, 2.603, 15.149], [4.149, 4.959, 16.693], [5.43, 6.338, 5.792], [4.28, 2.982, 5.514], [8.396, 10.39, 11.636], [6.027, 9.98, 8.168], [9.657, 0.68, 7.848], [8.301, 2.592, 13.631], [5.428, 6.012, 7.408], [2.886, 7.628, 7.644], [1.308, 4.886, 7.93], [3.125, 4.305, 15.592], [0.992, 6.614, 10.258], [9.919, 5.189, 6.136], [6.525, 0.313, 9.457], [3.443, 4.869, 14.079], [6.574, 5.019, 8.044], [10.076, 2.051, 8.642], [5.82, 3.424, 5.721], [1.854, 2.668, 10.028], [5.689, 1.136, 10.59], [5.709, 0.494, 12.069], [1.31, 8.072, 10.906], [6.456, 7.503, 5.363], [6.322, 2.62, 10.716], [10.32, 4.341, 9.881], [7.07, 8.876, 7.577], [1.734, 5.119, 15.876], [5.607, 4.073, 10.601], [6.559, 4.938, 9.62], [9.377, 7.156, 16.442], [3.483, 2.094, 19.326], [9.677, -0.028, 10.713], [3.097, 2.569, 7.753], [2.08, 8.963, 5.557], [1.762, 10.338, 6.388], [2.645, 7.499, 6.039], [8.332, 1.097, 7.037], [2.472, 10.2, 7.832], [7.482, 9.965, 5.217], [10.321, 6.966, 8.087], [2.565, 8.752, 10.063], [4.007, 6.961, 5.35], [0.442, 5.683, 9.069], [3.202, 7.699, 14.514], [2.395, 1.121, 5.633], [9.416, 10.212, 9.11], [4.18, 3.88, 9.815], [0.201, 0.15, 6.717], [9.241, 6.435, 6.966], [7.943, 5.784, 7.657], [0.246, 2.724, 9.922], [3.154, 8.936, 8.565], [6.277, 5.252, 14.964], [3.318, 2.587, 9.359], [5.884, 4.93, 5.065], [6.119, 3.645, 21.971], [6.121, 7.145, 21.965], [8.646, 0.151, 22.166], [7.65, 0.771, 13.294], [8.644, 7.15, 22.162], [4.862, 0.145, 23.549], [10.776, -0.077, 19.818], [10.112, 3.647, 23.56], [3.392, 7.142, 22.156], [4.067, 3.566, 18.944], [9.95, 5.473, 20.125], [0.872, 0.158, 21.967], [3.379, 1.312, 17.901], [1.996, 5.301, 20.256], [4.864, 3.643, 23.554], [5.794, 7.392, 19.873], [9.032, 0.169, 16.199], [6.152, 1.897, 23.928], [3.737, 9.343, 16.713], [0.868, 3.645, 21.978], [10.112, 7.148, 23.549], [3.262, 5.466, 18.662], [8.479, 5.491, 18.682], [3.713, 1.891, 23.983], [4.649, 9.16, 19.686], [7.278, 2.011, 20.006], [0.904, 8.9, 23.912], [4.53, 7.059, 18.135], [2.281, 8.896, 22.444], [0.87, 7.144, 21.967], [3.396, 0.148, 22.158], [3.714, 8.893, 23.97], [10.075, 1.878, 20.094], [6.129, 0.1, 19.831], [5.894, 3.785, 19.868], [1.954, 8.882, 20.354], [8.963, 5.403, 23.982], [10.116, 0.149, 23.552], [6.123, 0.155, 21.969], [2.276, 1.895, 22.457], [9.273, 0.281, 18.264], [6.152, 8.896, 23.916], [6.644, 4.394, 17.97], [7.528, 5.398, 22.454], [0.502, 3.667, 19.842], [8.644, 3.648, 22.174], [5.535, 7.673, 15.537], [3.714, 5.398, 23.98], [0.547, 7.178, 19.854], [7.531, 8.9, 22.452], [2.177, 2.016, 20.275], [4.895, 7.992, 12.267], [2.953, 8.935, 18.536], [1.603, 3.508, 18.158], [4.861, 7.142, 23.544], [2.276, 5.392, 22.456], [8.965, 8.898, 23.98], [5.971, 6.166, 16.863], [0.903, 5.4, 23.928], [7.528, 1.899, 22.459], [0.373, 1.405, 16.028], [10.269, 6.834, 15.118], [7.122, 8.934, 20.364], [4.581, 9.935, 14.483], [7.287, 5.287, 20.346], [9.545, 0.34, 14.1], [8.065, 2.001, 16.777], [1.449, 10.24, 18.233], [8.964, 1.898, 23.988], [6.152, 5.396, 23.921], [0.904, 1.895, 23.931], [3.393, 3.644, 22.171], [4.789, 1.649, 20.162], [9.339, 3.696, 18.42], [5.222, 0.947, 16.183], [6.184, 0.275, 17.86], [0.647, 3.923, 13.482], [3.58, 9.604, 12.539], [1.334, 6.025, 14.016], [9.953, 6.826, 17.944], [9.874, 8.716, 20.059], [8.677, 1.98, 18.714], [1.858, 7.775, 12.367], [2.192, 0.554, 12.986], [8.201, 5.959, 16.459], [7.047, 7.048, 18.38], [7.202, 0.118, 15.105], [2.026, 7.161, 18.391], [4.758, 5.566, 20.084], [7.669, 3.62, 15.466], [2.876, 2.695, 15.624], [5.084, 6.287, 13.484], [1.783, 2.009, 17.052], [0.597, 1.873, 13.773], [8.963, 8.697, 16.312]]}, "run_times": ["melt and quench of 2 cells with the learned potential PET-MAD, 64 runs (167 atoms): 2,063 to 5,001 s each on 4 vCPUs (AMD EPYC, Intel Xeon).", "r²SCAN relaxation, 128 runs (167 atoms): 434 to 13,799 s each on 16 vCPUs (AMD EPYC, Intel Xeon).", "HSE06 single point, 4 runs (167 atoms): 563 to 1,136 s each on 16 vCPUs (AMD EPYC, Intel Xeon)."]}